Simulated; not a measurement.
{"formula": "EuPdCd", "space_group": "Pnma", "property": "electric field gradients and quadrupole couplings", "method": {"name": "r²SCAN", "program": "our DFT code", "known_error": "In our tests on 74 crystals, none a known magnet or with a U, 83 quadrupole couplings lay typically 10% from the measured ones, but small ones can be far off, and in four salts with nearly degenerate d orbitals Fe's Mössbauer splittings were mostly 1.6 to 3 times too large."}, "notes": ["The gradients are for atoms at rest. Vzz is the tensor's principal value of largest size. A coupling is the size of eQVzz/h, for the isotope's tabulated quadrupole moment Q (Stone, IAEA, INDC(NDS)-0833, 2021).", "Spin–orbit coupling is left out, which can move the gradients at and beside Eu. In our tests it moved some heavy elements' by next to nothing, and Bi's in Bi₂Se₃ by over half.", "The gradient at Pd is what is left of large parts that cancel. In our repeats of gradients over 0.3 × 10²¹ V/m² that passed our other checks, our DFT code's and VASP's sizes differed by over a quarter at 3 of 36 sites of Pd and 12 of 55 of Pt.", "We haven't compared a gradient at Eu with measurement, so the known error doesn't cover it.", "The gradients are those of the magnetic state, whose order, uneven filling of the orbitals or slight distortion can give a site a gradient or an asymmetry that the structure's symmetry forbids. Where it makes a site's atoms differ, the largest is given. An NQR line leaves out the hyperfine field of that order, which would split it.", "The remaining notes are on the crystal's structure and ground state.", "r²SCAN puts Eu's filled 4f levels too high, which narrows the gap of a compound of divalent Eu or closes it, and its volume can be 5% too small.", "r²SCAN can choose the wrong magnetic order in a metal."], "caution": "Some of these results are doubtful; see the notes after them.", "structure": {"cell": {"a": 7.41, "b": 4.372, "c": 8.645}, "sites": [["Eu", "4c", 0.0361, 0.25, 0.181], ["Pd", "4c", 0.2609, 0.25, 0.8725], ["Cd", "4c", 0.1402, 0.25, 0.5619]], "relaxed_in": "r²SCAN", "starting_structure": "a measured one from the Crystallography Open Database"}, "values": {"sites": {"Eu": {"Vzz_1e21_V_per_m2": 5.94, "asymmetry": 0.44, "Vzz_axis": "at 62° to its shortest bond (to Pd)", "isotope": "151Eu", "quadrupole_coupling_size_MHz": 130, "highest_NQR_line_MHz": 37.6}, "Pd": {"Vzz_1e21_V_per_m2": -7.34, "asymmetry": 0.82, "isotope": "105Pd", "quadrupole_coupling_size_MHz": 117, "highest_NQR_line_MHz": 31.9}, "Cd": {"Vzz_1e21_V_per_m2": -3.79, "asymmetry": 0.05}}}, "ground_state": {"method": "r²SCAN", "program": "our DFT code", "energy_above_hull_meV_per_atom": 0, "magnetic_order": "ferromagnetic"}, "repeats": [{"of": "a calculation of field gradients", "report": ["Electric field gradients at Eu, by VASP in r²SCAN, for the crystal at rest. Vzz is the tensor's principal value of largest size, in 10²¹ V/m², and η its asymmetry. C_Q is the size of eQVzz/h, for ¹⁵¹Eu, which has spin 5/2 and Q = +903 mb. Every atom is held where it was in our DFT code's calculation of the field gradients.", "Eu: Vzz = +5.53 at 63° to its shortest bond (to Pd) and η = 0.43, so ¹⁵¹Eu has C_Q = 121 MHz and its highest NQR line at 35.0 MHz.", "Vzz at other sites: Pd −7.26 (with η = 0.84, so of unsure sign), Cd −3.51.", "Spin–orbit coupling is left out, which can move the gradients at and beside Eu.", "In our tests in r²SCAN, gradients of over 10²¹ V/m² differed between the two codes by 2.5% in the median, and by 14% or more at one site in ten.", "The number of sites follows from the structure, which the repeat holds, so it isn't checked."]}], "notes_on_the_results": {"notes": ["At Pd and Cd, a coarser mesh of k-points may change the gradient by up to a quarter, or by 0.04 × 10²¹ V/m² where it is small.", "Where the asymmetry is near 1, Vzz's sign and axis say little.", "The remaining notes are on the crystal's structure and ground state.", "Learned potentials relaxed some other structures of this formula and put them higher, and DFT didn't calculate them, so one may still be lower."]}, "run_times": {"this_property": ["Our DFT code, r²SCAN single point with electric field gradients, 2 runs (12 atoms, spin-polarised): 50 s (320 k-points) and 2.1 min (660 k-points) on 16 vCPUs (AMD EPYC)."]}}